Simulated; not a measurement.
{"formula": "Ba2CuAgSb2", "space_group": "P-6m2", "property": "orbital make-up of the electronic states", "method": {"name": "r²SCAN+rVV10, with Löwdin's projections of the states", "program": "our DFT code", "known_error": "In our tests on 61 crystals, our DFT code and VASP agreed within 0.05 eV on a centre and 1 point on a share nine times in ten, but another choice of orbitals often changes a share by 10 to 60% of itself, and typically moves a centre by 0.1 eV, or by 0.3 for an early metal's d and 0.7 for a metal's p."}, "notes": ["Our DFT code projects the states on free atoms' orbitals, made orthogonal by Löwdin's method, and our own script averages over energy, so counts and shares are approximate.", "A shell's centre is the mean energy of the middle 80% of its filled states, over all its element's atoms, and its marks are the means around their 10% and 90% points. Its count includes its share of the bonds, so a formally empty shell has one too.", "Energies are from the valence-band top, and states are counted down to −12 eV, or −17 for Ba 5p, Sb 5s and Sb 5p. A shell may have gaps between its marks, so its centre is a mean and needn't be a level. Weight in a distant band can pull a mark far out, and the centre too.", "The shares of the highest filled and the lowest empty state are means over any states that are degenerate with them. Those within 0.3 eV can differ, since a flatter band nearby can outweigh that state.", "The rest of the states lies in shells that aren't named, such as most elements' outer s, or in no orbital, as between the atoms. Most metals' empty p shells aren't projected on, so their neighbours' counts and shares take in part of that weight.", "The empty d shell of Ba is projected on for the shares, and not for the counts.", "The d shell of Ba is wide enough to take in part of the neighbours' states, so its weight in the filled states can be too high.", "These states are calculated without spin–orbit coupling, which would split Ba 5p and Sb 5p, and could mix or swap the make-up of the band edges.", "The remaining notes are on the crystal's structure and ground state.", "With spin–orbit coupling a gap in r²SCAN+rVV10 is usually too narrow, so it needn't be nearer the real one than the gap without."], "caution": "The crystal's structure or ground state is in some doubt; see the notes after the results.", "values": {"filled_shells": {"Ba 5p": {"electrons_per_atom": 6.0, "centre_eV": -14.1, "lower_mark_eV": -14.3, "upper_mark_eV": -13.7}, "Cu 3d": {"electrons_per_atom": 9.9, "centre_eV": -2.99, "lower_mark_eV": -3.5, "upper_mark_eV": -2.2}, "Ag 4d": {"electrons_per_atom": 9.9, "centre_eV": -5.37, "lower_mark_eV": -5.8, "upper_mark_eV": -4.5}, "Sb 5s": {"electrons_per_atom": 1.7, "centre_eV": -9.56, "lower_mark_eV": -10.0, "upper_mark_eV": -6.8}, "Sb 5p": {"electrons_per_atom": 4.6, "centre_eV": -2.49, "lower_mark_eV": -5.0, "upper_mark_eV": -1.3}}, "shares_within_0.3_eV_of_the_valence_band_top_percent": {"Sb 5p": 68, "Ba 5d": 11, "Ag 4d": 9, "Cu 3d": 6, "the rest": 7}, "shares_within_0.3_eV_of_the_conduction_band_bottom_percent": {"Ba 5d": 74, "Sb 5p": 8, "Cu 3d": 2, "Ag 4d": 1, "the rest": 16}, "shares_of_the_highest_filled_state_percent": {"Sb 5p": 76, "Ag 4d": 8, "Cu 3d": 7, "Ba 5d": 1, "the rest": 8}, "shares_of_the_lowest_empty_state_percent": {"Ba 5d": 69, "Sb 5p": 7, "Cu 3d": 5, "Ag 4d": 3, "Sb 5s": 1, "the rest": 15}}, "structure": {"cell": {"a": 4.724, "c": 9.33}, "sites": [["Ba", "2g", 0, 0, 0.2481], ["Cu", "1c", "1/3", "2/3", 0], ["Ag", "1f", "2/3", "1/3", 0.5], ["Sb", "1d", "1/3", "2/3", 0.5], ["Sb", "1e", "2/3", "1/3", 0]], "relaxed_in": "r²SCAN+rVV10", "starting_structure": "a calculated one from the Open Quantum Materials Database"}, "ground_state": {"method": "r²SCAN+rVV10", "program": "our DFT code", "energy_above_hull_meV_per_atom": 18, "magnetic_order": "none"}, "notes_on_the_results": {"notes": ["The highest energy at which Ba 5p holds most of the states is −13.95 eV, and the next band begins 3.60 eV above that.", "The remaining notes are on the crystal's structure and ground state.", "In r²SCAN+rVV10, a gap as narrow as this crystal's is often half the real one, or less."]}, "run_times": {"this_property": ["Our DFT code, r²SCAN+rVV10 single point with density of states, 2 runs (6 atoms, 196 k-points, 1,176-point k-mesh for the density of states): 16 to 17 s each on 16 vCPUs (AMD EPYC).", "Of these, the runs added for the analysis of the shells (methods run: r²SCAN+rVV10) used 4.5 vCPU-minutes.", "Of these, the runs added for the analysis of the band edges (methods run: r²SCAN+rVV10) used 4.3 vCPU-minutes.", "A calculation may also rest on runs that weren't added for it."]}}